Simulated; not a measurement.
{"step": "H in the O vacancy → the vacancy + H on a nearby anion, in a cell of charge +1", "site": "a vacancy of O", "place": "0.9 Å into the amorphous HfO₂ from interface 2, amorphous InGa₃Zn₂O₈ over amorphous HfO₂", "stack": "amorphous HfO₂ on amorphous InGa₃Zn₂O₈", "series": ["the reactions of one O vacancy (at O204, a vacancy of O) in a stack of amorphous HfO₂ on amorphous InGa₃Zn₂O₈, by the reagent", "the step H in the O vacancy → the vacancy + H on a nearby anion, in a cell of charge +1, at the O vacancy of amorphous HfO₂ in a stack of amorphous HfO₂ on amorphous InGa₃Zn₂O₈, by its depth at interface 2, amorphous InGa₃Zn₂O₈ over amorphous HfO₂", "H in the O vacancy → the vacancy + H on a nearby anion, in a cell of charge +1, at the vacancy that O204 leaves in a stack of amorphous HfO₂ on amorphous InGa₃Zn₂O₈, and in stacks made from the same glass, by the channel's share of In among In and Ga"], "model": "The clean cell has 260 atoms and is 11.0 × 11.0 Å in the plane. It repeats 14 Å of amorphous InGa₃Zn₂O₈ and 12 Å of amorphous HfO₂, with no vacuum. The periodic stack has 14 Å of amorphous InGa₃Zn₂O₈ and 12 Å of amorphous HfO₂, with two abrupt interfaces and no hydrogen. Both glasses were melted and quenched together, with walls to keep their cations from mixing, on the learned potential NEP89, and then annealed on the learned potential PET-MAD, while a restraint kept the layers from polarising along the normal. This one was chosen from 8 that r²SCAN relaxed, by their energies, gaps, built-in fields and odd coordinations. It was quenched as InGaZnO₄, and Ga then replaced half of the In, evenly in depth and on the sites with fewer neighbours. r²SCAN aged it by keeping whichever of 601 local disturbances lowered it, and relaxed its atoms and its period at a fixed area. The glass rearranged on that replacement, with atoms moving by up to 2.3 Å, so a site may have other neighbours than in the InGaZnO₄ stack. It is one model of many possible local structures.", "method": "Plane-wave PAW DFT in our DFT code, with waves that fade out about a cutoff of 510 eV and end at 561, the one k-point (¼, ¼, ¼) and 0.01 eV of Gaussian smearing. A model of springs sketched routes for this step, with its possible partners and the sides from which they meet. A learned potential followed those, and proposed 4 routes. The meta-GGA r²SCAN took a single point at each one's top, and relaxed the ends of the lowest 3, with all atoms free in a fixed lattice. It ran a climbing-image nudged elastic band of five inner images on 1 of them. The screened hybrid HSE06 then relaxed that route's ends and band again. The values in the double range-separated hybrid HISS are single points on HSE06's structures. A charge's periodic images are removed by this study's own solution of Komsa and Pasquarello's model for layered dielectrics. A band edge is the bulk's in the same functional, lined up by the potential in its layer. Every functional's start, top and end were solved with a search for lower electronic states. This is one step at one site of one model, and another mechanism can be lower. The energies have no vibrations, tunnelling or temperature.", "known_errors": "Against 10 measured activation energies of H₂'s reaction with dangling bonds and of the H's loss, with zero-point terms, HSE06 was 0.35 eV off on average (16% of their size). That missed our marks, but beat predicting no change between like cases. The others' mean misses were: HISS 0.36 eV (17%), r²SCAN 0.39 eV (18%). At the Si and Ge of a channel, its barriers counted from H₂ in the gas were on average 0.33 eV too low (21%), and its energies to free an H atom 0.48 eV too high (18%). Some of the measured barriers count from H₂ dissolved in the oxide, which could move that first error by 0.1 eV (6%) either way. Those are all in Si, SiGe, SiC or SiO₂, and no other material's, passivant's or step's energy was checked. In 162 cases drawn at random, a wider search from another seed found a top over 0.1 eV lower in r²SCAN for 11, by up to 1.05 eV (65% of its barrier). In 124 cases, VASP's r²SCAN barrier on the same structures differed by 0.01 eV on average (0.9%).", "notes": ["In r²SCAN another route's end, with the products placed otherwise, lies 0.38 eV under this one's, so the barrier from there is that much higher."], "conventions": "The reaction energy is the end's less the start's. Each is this route's own local minimum, with the reactants or the products side by side, and their lowest form can lie well under it. Atoms keep their numbers in the clean stack, but for added ones and the site's own H, which follow those, and z runs across the layers. Each near atom is given in one periodic image, so a bond may cross the cell's edge. An IAO charge is an atom's charge in our DFT code's intrinsic atomic orbitals. This thin cell's gap is wider than the bulk's, so it can hold a carrier on atoms that it would leave in a thick layer.", "bonds_in_HSE06": {"broken": ["Zn44–O230", "Zn53–H261", "O125–Hf155", "Hf145–H261"], "formed": ["O125–H261"]}, "barrier_eV": {"HSE06": 1.63, "HISS": 1.78, "r²SCAN": 1.63}, "reverse_barrier_eV": {"HSE06": 0.11, "HISS": 0.14, "r²SCAN": 0.06}, "reaction_energy_eV": {"HSE06": 1.51, "HISS": 1.64, "r²SCAN": 1.57}, "agreement_of_the_functionals": {"spread_of_the_barrier": "0.15 eV, or 9% of HSE06's barrier", "all_give_the_reaction_energy_one_sign": true}, "paths": {"HSE06": {"distance_along_it_angstrom": [0.0, 0.36, 0.72, 1.11, 1.49, 1.84, 2.16], "uncorrected_energy_eV": [0.0, 0.07, 0.33, 1.01, 1.63, 1.52, 1.51], "lengths_angstrom": {"Zn44–O230": [2.26, 2.43, 2.62, 2.72, 2.77, 2.78, 2.77], "Zn53–H261": [1.67, 1.63, 1.6, 1.68, 1.93, 2.16, 2.19], "O125–Hf155": [2.79, 2.85, 2.97, 3.15, 3.33, 3.32, 3.33], "O125–H261": [2.54, 2.37, 2.09, 1.68, 1.22, 1.02, 1.01], "Hf145–H261": [2.29, 2.43, 2.6, 2.73, 2.85, 3.06, 3.16]}}, "r²SCAN": {"distance_along_it_angstrom": [0.0, 0.39, 0.72, 1.16, 1.54, 1.78, 1.99], "uncorrected_energy_eV": [0.0, 0.08, 0.31, 1.07, 1.63, 1.58, 1.58], "lengths_angstrom": {"Zn44–O230": [2.23, 2.41, 2.58, 2.71, 2.76, 2.78, 2.76], "Zn53–H261": [1.64, 1.61, 1.57, 1.66, 1.93, 2.1, 2.14], "O125–Hf155": [2.73, 2.8, 2.93, 3.14, 3.31, 3.32, 3.31], "O125–H261": [2.56, 2.37, 2.12, 1.66, 1.2, 1.05, 1.03], "Hf145–H261": [2.33, 2.5, 2.65, 2.79, 2.91, 3.04, 3.13]}}}, "hydrogen's_vibrations_in_r²SCAN": {"moving_atoms_with_all_others_held": ["H261"], "harmonic_modes_per_cm": {"start": [742, 886, 1623], "top": ["888i", 899, 1470], "end": [667, 1304, 2405]}, "zero_point_energy_to_add_eV": {"barrier": {"H": -0.055, "D": -0.039}, "reverse_barrier": {"H": -0.124, "D": -0.088}, "reaction_energy": {"H": 0.07, "D": 0.049}}}, "rates": {"about": "Estimates as (kT/h) exp(−barrier/kT), with any zero-point term above, and with no entropy or tunnelling. They are for atoms that already lie as at that end, so the supply of a reactant isn't in them. A barrier under 0.15 eV has none, nor has a path with no top between its ends, or an end that is held or that lies over a dip. The isotope ratio is from the harmonic partition functions of the modes above. An error of 0.1 eV is a factor of 18 at 125 °C, and of 6 at 400 °C.", "forward at 125 °C": {"log10_per_second": {"HSE06": -7.0, "HISS": -8.9, "r²SCAN": -7.0}, "spread_in_decades": 1.9, "rate_over_that_with_D_for_every_moving_H": 1.7}, "forward at 400 °C": {"log10_per_second": {"HSE06": 1.4, "HISS": 0.2, "r²SCAN": 1.4}, "spread_in_decades": 1.2, "rate_over_that_with_D_for_every_moving_H": 1.5}}, "electrons_in_HSE06": {"gap of amorphous InGa₃Zn₂O₈, eV": 2.86, "start": {"iao_charges": {"H261": -0.44, "Zn53": 1.47, "Hf145": 1.51, "Hf162": 1.51, "O125": -0.93}, "localised orbitals over the valence edge of amorphous InGa₃Zn₂O₈": [{"eV": 5.42, "spin": "both", "filling": 0.0, "largest_shares": {"Hf145": 0.2, "Hf141": 0.11, "H261": 0.05, "O67": 0.04}}]}, "top": {"iao_charges": {"H261": 0.03, "Zn53": 1.18, "Hf145": 1.41, "Hf162": 1.41, "O125": -0.91}, "localised orbitals over the valence edge of amorphous InGa₃Zn₂O₈": [{"eV": 1.74, "spin": "both", "filling": 1.0, "largest_shares": {"H261": 0.22, "Zn53": 0.2, "O125": 0.15, "O67": 0.06}}, {"eV": 5.36, "spin": "both", "filling": 0.0, "largest_shares": {"Hf145": 0.18, "Hf141": 0.09, "Hf162": 0.05, "O67": 0.04}}]}, "end": {"iao_charges": {"H261": 0.24, "Zn53": 1.07, "Hf145": 1.34, "Hf162": 1.38, "O125": -0.88}, "localised orbitals over the valence edge of amorphous InGa₃Zn₂O₈": [{"eV": 1.96, "spin": "both", "filling": 1.0, "largest_shares": {"Zn53": 0.28, "H261": 0.14, "Hf145": 0.09, "Hf162": 0.06}}, {"eV": 5.34, "spin": "both", "filling": 0.0, "largest_shares": {"Hf145": 0.16, "Hf141": 0.07, "Hf162": 0.05, "Zn53": 0.04}}]}}, "ends_in_HSE06": {"start": [{"atom": "H261", "bonds_angstrom": {"Zn53": 1.667, "Hf162": 2.184, "Hf145": 2.293}, "bond_angles_degrees": [108.3, 108.6, 127.9]}, {"atom": "Zn53", "bonds_angstrom": {"H261": 1.667, "O110": 1.906, "O67": 1.988, "O94": 1.995}, "bond_angles_degrees": [87.3, 88.3, 110.5, 114.0, 122.1, 122.6]}, {"atom": "Hf145", "bonds_angstrom": {"O184": 1.983, "O219": 2.036, "O258": 2.098, "O225": 2.123, "O224": 2.217, "H261": 2.293, "O67": 2.314}}, {"atom": "Hf162", "bonds_angstrom": {"O125": 2.03, "O99": 2.061, "O256": 2.064, "O247": 2.074, "O219": 2.174, "H261": 2.184}}, {"atom": "O125", "bonds_angstrom": {"Hf162": 2.03, "Zn50": 2.053, "In39": 2.199, "Hf155": 2.789}, "bond_angles_degrees": [81.7, 86.5, 89.4, 116.8, 133.2, 137.8]}], "end": [{"atom": "H261", "bonds_angstrom": {"O125": 1.01}}, {"atom": "Zn53", "bonds_angstrom": {"O110": 2.01, "O67": 2.067, "O94": 2.175}, "bond_angles_degrees": [82.0, 102.6, 106.9]}, {"atom": "Hf145", "bonds_angstrom": {"O184": 1.974, "O219": 2.056, "O258": 2.125, "O225": 2.158, "O224": 2.236, "O67": 2.394}}, {"atom": "Hf162", "bonds_angstrom": {"O247": 1.987, "O256": 2.036, "O99": 2.072, "O219": 2.142, "O125": 2.199}}, {"atom": "O125", "bonds_angstrom": {"H261": 1.01, "Zn50": 2.123, "Hf162": 2.199, "In39": 2.239}, "bond_angles_degrees": [78.2, 84.3, 91.1, 109.9, 116.3, 151.1]}]}, "near_atoms_in_HSE06_angstrom": {"start": {"H261": [-0.07, 0.73, -0.58], "O125": [0.17, -1.7, 0.11], "Zn53": [-0.79, 2.13, -0.04], "Hf162": [-1.03, -1.06, -1.39], "In39": [1.74, -0.74, 1.31], "O225": [2.57, 0.35, -0.27], "O219": [0.53, -0.23, -2.66], "O99": [-2.61, -0.17, -0.41], "Hf145": [1.68, 1.29, -1.95], "Zn50": [-0.76, -2.29, 1.85], "O96": [-1.83, -0.56, 2.3], "O102": [0.85, 0.53, 2.73], "O110": [-0.83, 2.63, 1.79], "O67": [0.54, 3.13, -1.13], "O256": [-1.94, -2.89, -1.13], "O94": [-2.19, 2.73, -1.33], "O70": [1.3, -2.32, 2.65], "O247": [-1.81, -1.09, -3.32], "O230": [-0.35, -4.16, 1.42], "O106": [0.62, -3.44, -2.29], "O184": [1.15, 2.52, -3.42], "Hf155": [-0.54, -4.29, -0.66], "Hf166": [-0.39, 0.05, -4.51], "Zn44": [-0.97, 4.73, 1.95], "O192": [1.55, -4.8, -0.29]}, "top, those over 0.1 Å from the start": {"H261": [0.0, 0.0, 0.0], "O125": [0.18, -1.2, 0.17], "Zn53": [-0.66, 1.81, -0.13], "Hf162": [-1.12, -0.99, -1.49], "In39": [1.89, -0.66, 1.43], "O99": [-2.71, -0.22, -0.42], "Zn50": [-0.74, -2.14, 1.82], "O102": [0.9, 0.54, 2.83], "O110": [-0.8, 2.55, 1.72], "O230": [-0.26, -3.89, 1.26], "Zn44": [-1.02, 4.54, 1.94]}, "end, those over 0.1 Å from the start": {"H261": [-0.05, -0.24, 0.28], "O125": [0.16, -1.22, 0.24], "Zn53": [-0.65, 1.82, -0.18], "Hf162": [-1.12, -0.96, -1.53], "In39": [1.95, -0.67, 1.46], "O99": [-2.71, -0.21, -0.43], "O102": [0.92, 0.55, 2.81], "O110": [-0.79, 2.55, 1.69], "O67": [0.51, 3.25, -1.13], "O256": [-1.87, -2.81, -1.09], "O230": [-0.2, -3.92, 1.25], "Zn44": [-1.03, 4.53, 1.91], "O192": [1.5, -4.84, -0.41]}}, "run_times": ["r²SCAN relaxation in our DFT code (260 atoms): 227 s on 16 vCPUs (AMD EPYC).", "r²SCAN single point with a search for lower states in our DFT code, 4 runs (260 atoms): 201 to 294 s each on 32 vCPUs (AMD EPYC, Intel Xeon).", "sketches of the reaction's routes from a model of springs: 6 s on 2 vCPUs (AMD EPYC).", "searches for saddles and their ends with a learned potential, and not DFT (260 atoms): 57 s on one shared H100.", "r²SCAN single point in our DFT code, 4 runs (260 atoms): 64 to 152 s each on 16 vCPUs (AMD EPYC, Intel Xeon).", "r²SCAN relaxation of a reaction's end in our DFT code, 6 runs (260 atoms): 216 to 769 s each on 16 vCPUs (AMD EPYC, Intel Xeon).", "r²SCAN elastic band in our DFT code (260 atoms): 949 s on 32 vCPUs (Intel Xeon).", "HSE06 relaxation in our DFT code (260 atoms): 405 s on 32 vCPUs (AMD EPYC).", "HSE06 single point with a search for lower states in our DFT code (260 atoms): 1,134 s on 32 vCPUs (AMD EPYC).", "HSE06 relaxation of a reaction's end in our DFT code, 2 runs (260 atoms): 21 to 31 s each on one H200.", "HSE06 elastic band in our DFT code (260 atoms): 114 s on one H200.", "HSE06 single point with a search for lower states in our DFT code, 3 runs (260 atoms): 61 to 66 s each on one H200.", "HISS single point with a search for lower states in our DFT code, 3 runs (260 atoms): 82 to 102 s each on one H200.", "HISS single point with a search for lower states in our DFT code (260 atoms): 1,857 s on 32 vCPUs (Intel Xeon).", "r²SCAN displacements of hydrogen in our DFT code, 3 runs (260 atoms): 238 to 322 s each on 16 vCPUs (AMD EPYC, Intel Xeon)."]}